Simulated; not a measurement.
{"step": "CH3F* → CH3* + F*", "face": "Mo₅Si₃(110)", "about": "Part of a network of reactions for the thermal atomic layer deposition of Mo5Si3 on itself. The slab was cut from the crystal at rev-vdW-DF2's lattice (a = 9.661, c = 4.905 Å), and is 6.8 Å thick, with its lowest 39% of atoms held and Si outermost. In rev-vdW-DF2 it had the lowest surface energy of 18 endings of 3 low-index faces that aren't polar, each in its smallest cell, at chemical potentials midway between those of the film's equilibria with its two neighbouring solids. In rev-vdW-DF2's tests of this slab with Cl, CO and an adatom, a finer k-mesh than the energies' moved an energy of adsorption by up to 0.01 eV (0.7%), a wider cell (where the site was the same) by 0.010 eV (0.5%), and more held layers by 0.11 eV (5.8%), where the percentages are of those energies' mean size.", "method": "Plane-wave PAW DFT in our DFT code. rev-vdW-DF2 made the structures and vibrations, from starts that learned potentials proposed, and r²SCAN+rVV10, optB88-vdW and RPBE are single points on those structures. optB88-vdW is close kin to rev-vdW-DF2, so their agreement shows little, and RPBE has no dispersion, so it binds large fragments too weakly. A star marks what is adsorbed. Each fragment is alone in its cell on a clean face, where a film that grows is crowded and rough. Energies are electronic, with no zero-point energy unless they say so. The slab is Mo30Si24, with its lowest 21 atoms held, in a cell of 1.01 nm² by 22.5 Å, with a dipole correction. Its k-mesh is 2×2 shifted for structures and 3×3 for energies, which are extrapolated from a Gaussian smearing of 0.2 eV. Each energy had a search for lower electronic states. rev-vdW-DF2's also tested for a magnet, and the other methods have spin only where it found one. Wavenumbers are with the slab held still, so by the reduced mass the stretch of a bond to one of its atoms is too low, by up to about half where that atom is much the lighter. Reactants and products are each at their lowest found, and apart, from runs that aren't among those timed here. Free molecules and solids were relaxed in rev-vdW-DF2 too, in cells and meshes of their own, and each method has one cutoff for them and the slab. Atoms count as bonded within 1.22 times the sum of their covalent radii plus 0.1 Å, and hollows of different stacking aren't told apart.", "search": "The learned potential PET-MAD began 18 scans and 40 guesses with the bonds half made, and refined the lowest, which it also tried at 24 other places. Another learned potential climbed from 32 copies of the lowest tops. DFT tried 3 of the lowest paths, and a lower one may exist. Moves between sites and conformers are taken to be faster than the step. One calculator jumped between all these structures, which is the likely cause of any warning on its trajectory's energy.", "known_errors": ["Against 15 barriers of small molecules on Ru, Rh, Ir and NiAl, derived from measurements (three are those of functionals that match molecular beams, one of them RPBE), the mean absolute error was 0.41 eV (46% of the mean size) in rev-vdW-DF2, 0.50 (55%) in r²SCAN+rVV10, 0.35 (39%) in optB88-vdW and 0.16 (18%) in RPBE. On average rev-vdW-DF2 put the 7 from the gas 0.56 eV (77%) too low, the 5 splittings on the surface 0.29 eV (31%) too low and the 3 recombinations 0.28 eV (22%) too high. In rev-vdW-DF2, 29 differences between them of over 0.2 eV (0.87 on average) were 58% off, and 86% had the right sign. So rev-vdW-DF2 missed our pass mark (0.2 eV and 25%, with differences under 50% off and 85% right in sign). RPBE met it. Trends between faces are barely tested. No measured case had a halogen, a precursor or a large ligand, or was on Mo or a silicide.", "A random 162 steps were searched again on PET-MAD alone, about three times as hard and from another seed. In rev-vdW-DF2 its top was over 0.1 eV lower (about 14% of a typical barrier) in 24, and that much higher in 11. Only 10 of the lower ones were converged saddles that lead to the products, and those were at most 0.5 eV lower.", "As a test of the program alone, VASP made r²SCAN+rVV10 single points on the same structures for 1099 steps of smaller fragments without spin. Its barriers differed from our DFT code's by a mean 0.004 eV (0.6% of their mean size), and by at most 0.03."], "outcome": "The top is a saddle that was converged on DFT's forces, with a negative curvature along its mode. DFT relaxations from its two sides gave the structures before and after it. Those could stop at 0.05 eV/Å, so either may be a shelf and no true minimum.", "top_above_the_reactants_eV": {"r²SCAN+rVV10": 0.6, "optB88-vdW": 0.63, "RPBE": 0.87}, "top_above_the_free_molecule_eV": {"r²SCAN+rVV10": 0.33, "optB88-vdW": 0.37, "RPBE": 1.02, "signs": "agree"}, "reaction_energy_eV": {"rev-vdW-DF2": -1.96, "r²SCAN+rVV10": -2.1, "optB88-vdW": -1.92, "RPBE": -1.7, "range": "0.40 eV, 21% of their mean size (0.18 eV without RPBE)", "signs": "agree"}, "rates": {"about": "By transition-state theory, at kT/h over the highest in free energy of the top and the two sides, with no tunnelling, diffusion or count of equivalent paths. Where two fragments meet, a constant is per site, and is to be multiplied by both coverages. The adsorbate's atoms vibrate harmonically on a rigid slab, with imaginary modes and those under 50 cm⁻¹ raised to that, which understates the entropy of what is loosely bound.", "°C": [200, 300, 400], "forward": {"rev-vdW-DF2_zero_point_change_to_the_top_eV": -0.12, "rev-vdW-DF2_prefactor_over_the_top_at_300_°C_per_s": "1.0e+12", "log10_rate_constant_per_s": {"rev-vdW-DF2": [5.8, 7.0, 7.8], "r²SCAN+rVV10": [6.9, 7.9, 8.5], "optB88-vdW": [6.5, 7.5, 8.3], "RPBE": [3.9, 5.4, 6.5], "range": [3.0, 2.5, 2.0], "range_without_RPBE": [1.1, 0.9, 0.7]}}, "backward": {"rev-vdW-DF2_zero_point_change_to_the_top_eV": -0.05, "rev-vdW-DF2_prefactor_over_the_top_at_300_°C_per_s": "2.7e+14", "log10_rate_constant_per_s": {"rev-vdW-DF2": [-13.4, -8.4, -4.9], "r²SCAN+rVV10": [-13.8, -8.7, -5.2], "optB88-vdW": [-12.3, -7.6, -4.2], "RPBE": [-12.6, -7.8, -4.4], "range": [1.5, 1.1, 1.0], "range_without_RPBE": [1.5, 1.1, 1.0]}}, "from_the_gas": {"about": "Of an ideal gas that is trapped at every collision, and then either leaves or takes this step, on 15 sites a nm².", "collisions_per_site_and_s_at_10_Pa": [14000.0, 13000.0, 12000.0], "log10_chance_per_collision": {"rev-vdW-DF2": [-6.5, -5.5, -4.8], "r²SCAN+rVV10": [-4.7, -4.1, -3.6], "optB88-vdW": [-5.2, -4.4, -3.8], "RPBE": [-12.1, -10.1, -8.7], "range": [7.4, 6.0, 5.1], "range_without_RPBE": [1.8, 1.4, 1.2]}}}, "in_rev-vdW-DF2": {"apart": {"CH3F*": "no bond to the slab", "CH3*": "C to 2 Mo; H to 1 Mo", "F*": "F to 1 Si"}, "along_the_path": {"before": {"eV_against_the_top_on_the_structures_mesh": -0.74, "parting_C1–F5_Å": 1.41, "bonded": "no bond to the slab"}, "top": {"eV_against_the_top_on_the_structures_mesh": 0.0, "parting_C1–F5_Å": 2.07, "bonded": "F to 2 Mo"}, "after": {"eV_against_the_top_on_the_structures_mesh": -2.11, "parting_C1–F5_Å": 2.73, "bonded": "C to 1 Si; F to 2 Mo"}}, "at_the_top": {"bonds_to_the_slab_Å": {"F5–Mo(s)": [2.2, 2.2]}, "own_bonds_Å": {"C1–H2": 1.09, "C1–H3": 1.09, "C1–H4": 1.09}, "bader_charge_e": -0.48, "bader_charges_e": {"C1": 0.02, "H2": 0.05, "H3": 0.07, "H4": 0.06, "F5": -0.67}, "work_function_eV": {"clean": 4.92, "with_it": 4.64}, "d_band_centre_of_the_bonded_atoms_when_clean_eV": -0.32, "moment_of_the_cell_μB": 0.69, "largest_move_of_a_slab_atom_Å": 0.14, "wavenumbers_cm-1": "172i 28i 67 72 142 223 281 531 557 884 1360 1362 3023 3201 3213", "structure_Å": "C1 0.00 0.00 2.42; H2 1.00 -0.09 1.99; H3 -0.23 0.86 3.04; H4 -0.64 -0.88 2.46; F5 -0.97 0.86 0.81; Mo(s) -0.10 1.87 -0.94; Mo(s) -1.91 -0.09 -0.94"}}, "notes": ["In RPBE the reactant lies above the free molecule at this structure, so that method's rates here mean little.", "The top's structure and vibrations were found without spin. Its single point has spin, which lowers it by 0.10 eV in rev-vdW-DF2.", "No barrier was sought between the gas and its adsorbed state."], "doubts": ["Some of these results are doubtful; see the notes after them."], "notes_on_the_results": {"doubts": ["The top has a force of 0.65 eV/Å in the run that gave its energy."]}, "run_times": ["a search for a fragment's poses with the learned potential PET-MAD (59 atoms): 223 s on 16 vCPUs (Intel Xeon).", "a search for a step's saddles with the learned potential PET-MAD (59 atoms): 499 s on 16 vCPUs (AMD EPYC).", "rev-vdW-DF2 search for a saddle and its ends in our DFT code, with the learned potential PET-MAD choosing the steps, 3 runs (59 atoms): 301 to 3,562 s each on 16 vCPUs (AMD EPYC).", "rev-vdW-DF2 relaxation of a slab in our DFT code (54 atoms): 20 s on 16 vCPUs (AMD EPYC).", "rev-vdW-DF2 single point on a slab in our DFT code, with a search for lower electronic states, 3 runs (54 to 59 atoms): 14 to 263 s each on 16 vCPUs (AMD EPYC, Intel Xeon).", "r²SCAN+rVV10 single point on a slab in our DFT code, with a search for lower electronic states, 2 runs (54 to 59 atoms): 105 to 168 s each on 16 vCPUs (AMD EPYC, Intel Xeon).", "optB88-vdW single point on a slab in our DFT code, with a search for lower electronic states, 2 runs (54 to 59 atoms): 19 to 128 s each on 16 vCPUs (AMD EPYC).", "RPBE single point on a slab in our DFT code, with a search for lower electronic states, 2 runs (54 to 59 atoms): 16 to 138 s each on 16 vCPUs (AMD EPYC).", "searches for saddles and their ends with a learned potential, and not DFT (59 atoms): 53 s on one shared H100.", "rev-vdW-DF2 force constants of an adsorbate by finite differences in our DFT code (59 atoms): 617 s on 16 vCPUs (Intel Xeon)."]}